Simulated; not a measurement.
{"formula": "GaVMo3S8", "space_group": "R3m", "property": "effective masses", "method": {"name": "r²SCAN without spin–orbit coupling or phonons, as the bare bands' conductivity masses, averaged over each edge's carriers at 300 K", "program": "The DFT code and BoltzTraP2 26.3.1", "known_error": "We have no test on magnets or on bands as narrow as its electrons' and holes', whose masses depend strongly on the functional, and whose real carriers often hop as small polarons."}, "notes": ["A carrier's mass is the harmonic mean over directions.", "The distance to the next band is the least at one k-point, among the states within 0.1 eV of the edge.", "A density-of-states mass is that of one band with both spins which would hold as many carriers.", "The moments are held in their order, which a real crystal may have lost at 300 K. Another order, even of nearly the same energy, can halve or double a heavy mass.", "Coordinates of k are in the reciprocal axes of the conventional cell.", "The remaining notes are on the crystal's structure and ground state.", "r²SCAN can choose the wrong magnetic order, or give one to a crystal that really has none."], "caution": "Some of these results are doubtful; see the notes after them.", "values": {"electron_mass_mₑ": 4.9, "electron_masses_by_direction_mₑ": {"in the ab plane": 3.7, "along c": 16}, "electron_density_of_states_mass_mₑ": 9.5, "effective_density_of_conduction_states_at_300_K_per_cm3": 7.3e+20, "conduction_bottom_at": "near k = (0.31, 0.33, 0.23)", "distance_to_the_next_conduction_band_of_its_spin_eV": 0.0, "distance_to_the_conduction_bottom_of_the_other_spin_eV": 0.62, "hole_mass_mₑ": 3.1, "hole_masses_by_direction_mₑ": {"in the ab plane": 2.2, "along c": 16}, "hole_density_of_states_mass_mₑ": 6.3, "effective_density_of_valence_states_at_300_K_per_cm3": 3.9e+20, "valence_top_at": "near k = (0.31, 0.33, 0.23)", "distance_to_the_next_valence_band_of_its_spin_eV": 1.0, "distance_to_the_valence_top_of_the_other_spin_eV": 0.4}, "structure": {"cell": {"a": 6.852, "c": 17.199}, "sites": [["Ga", "3a", 0, 0, 0], ["V", "3a", 0, 0, 0.3902], ["Mo", "9b", 0.1999, 0.8001, 0.2001], ["S", "3a", 0, 0, 0.1337], ["S", "3a", 0, 0, 0.6328], ["S", "9b", 0.1731, 0.8269, 0.4506], ["S", "9b", 0.1797, 0.8203, 0.9525]], "relaxed_in": "r²SCAN", "starting_structure": "a calculated one from the Alexandria database"}, "ground_state": {"method": "r²SCAN", "program": "dft", "energy_above_hull_meV_per_atom": 24, "magnetic_order": "ferromagnetic"}, "notes_on_the_results": {"notes": ["HSE06 puts the conduction bottom at zone-boundary point k = (0, 0.5, 1), so the electrons' masses may differ from these.", "HSE06 puts the valence top at zone-boundary point k = (0, 0.5, 1), so the holes' masses may differ from these.", "The gap of these bands, 0.33 eV, is well under HSE06's, 0.67, but HSE06 can overstate the gaps of such compounds, so either may be the nearer.", "The real crystal may be a metal, without these band edges.", "The remaining notes are on the crystal's structure and ground state.", "Without a U, the gap in r²SCAN of a compound with moments on an open d shell can be several times too narrow."]}, "run_times": {"this_property": ["r²SCAN single point with band energies, 6 runs (13 atoms, 256 k-points, spin-polarised): from 13 s (bands at 32 k-points) to 69 s (bands at 320 k-points) on 16 vCPUs (AMD EPYC), summing to 4.2 min.", "BoltzTraP2, band interpolation and Boltzmann transport (13 atoms, 5 bands, 448 irreducible k-points): 5 s on 4 vCPUs (Intel Xeon).", "Together these used 68 vCPU-minutes."]}}